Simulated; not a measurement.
{"formula": "Ca2ZrO4", "space_group": "Pbam", "property": "pair of antisites", "of": {"defect": "Ca and Zr on each other's sites", "charge": 0}, "method": {"name": "r²SCAN supercell, relaxed in a fixed cell", "program": "dft", "known_error": "It wasn't checked against measurement; in our tests larger cells changed it by up to 0.52 eV, and may change it by more where the two atoms aren't neighbours or leave their sites."}, "notes": ["Two nearby atoms of unlike elements, from among Ca and Zr, were exchanged in a supercell of 84 atoms that repeats every 11.4 Å, and all atoms were relaxed in the fixed cell.", "Only the neutral defect was calculated, though in a crystal with a gap a charged one may cost less.", "The remaining notes are on the crystal's structure and ground state.", "The gap in r²SCAN is typically 20 to 30% too narrow, by our tests."], "caution": "The crystal's structure or ground state is in some doubt; see the notes after the results.", "values": {"energy_to_exchange_two_nearby_atoms_eV": 1.19}, "structure": {"cell": {"a": 5.716, "b": 9.854, "c": 3.289}, "sites": [["Ca", "4g", 0.0667, 0.3197, 0], ["Zr", "2b", 0, 0, 0.5], ["O", "4g", 0.2293, 0.0439, 0], ["O", "4h", 0.1389, 0.8055, 0.5]], "relaxed_in": "r²SCAN", "starting_structure": "a calculated one from the Open Quantum Materials Database"}, "ground_state": {"method": "r²SCAN", "program": "dft", "energy_above_hull_meV_per_atom": 0, "magnetic_order": "none"}, "notes_on_the_results": {"notes": ["The cheapest pair is Ca–Zr (3.46 Å), whose exchange takes 1.19 eV.", "The mean distance to the atoms that were nearest to each site goes from 2.38 to 2.16 Å with Zr on Ca's site (6 O, which end at 2.05 to 2.23 Å) and from 2.12 to 2.33 Å with Ca on Zr's site (6 O, which end at 2.24 to 2.41 Å).", "The crystal's gap in r²SCAN is 4.37 eV, and the swap leaves no level deep in it, and no free electrons or holes. Its filled levels lie up to about 0.3 eV above the valence band.", "A learned potential (PET-OMat) gave DFT its first guesses, and found no other low minimum by pushing the atoms around this pair, leaving aside any in which it goes back. Also relaxed: Ca–Zr (3.57 Å), 0.23 eV higher.", "The remaining notes are on the crystal's structure and ground state.", "Learned potentials relaxed some other structures of this formula and put them higher, and DFT didn't calculate them, so one may still be lower."]}, "run_times": {"this_property": ["The learned potential PET-OMat, relaxations of a supercell with an antisite pair (84 atoms, 2 defect positions): 36 s on 16 vCPUs (AMD EPYC).", "r²SCAN relaxation in a fixed cell, 3 runs (84 atoms, 4 k-points): from 19 s to 28 s (both of those: 5 steps) on 16 vCPUs (AMD EPYC), summing to 68 s.", "r²SCAN single point, 5 runs (84 atoms): from 25 s (4 k-points, spin-polarised) to 51 s (16 k-points) on 16 vCPUs (AMD EPYC), summing to 2.8 min.", "r²SCAN single point, 2 runs (14 atoms): 6 s (24 k-points) and 11 s (96 k-points) on 4 vCPUs (AMD EPYC).", "Together these used 74 vCPU-minutes.", "Its runs, timed or not, include those on the perfect crystal."]}}